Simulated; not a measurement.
{"series": "Monolayers of SnS's type, with Ge and X above, Pb and S below", "what_changes": "the element X", "about": "These values are gathered from the members' own records, and the series may have further members that aren't given here. A pair of members is compared in the methods that have both. The methods disagree on it if two put it in opposite orders, each by more than any stated margin, and it's otherwise too close to tell if one is within that margin. Signs are counted likewise. A percentage is null where the mean size is within the margin. Agreement between methods doesn't show that they're right.", "quantities": [{"quantity": "the size of the polarisation along x, in pC/m", "methods_and_checks": ["Plane-wave PAW DFT in VASP, for free-standing layers with static nuclei, each in its method's own structure. Any values in HSE06 or the RPA are instead single points on the r²SCAN+rVV10 structures. Each layer's type of structure is assumed, and it may never have been made in that form. The layer has two puckered planes, in a rectangular cell of 4 atoms. Its polar shift is the metals' along x (armchair), against the chalcogens that they face across the layer. The barrier is the top of the path over the polar form, with that form's lattice held. A free lattice could instead turn its polar axis by way of the form with the shift along the diagonal, which lies far lower. Polarisations, energies and gaps weren't checked against measurements. r²SCAN+rVV10's polar displacements are 21% off those measured in bulk crystals."], "members": [{"member": "PbGeSSe (Ge and Se above, Pb and S below)", "r²SCAN+rVV10": 290.0, "r²SCAN": 314.0, "PBEsol": 203.0, "LDA": 199.0, "HSE06": 286.0}, {"member": "PbGeS₂ (Ge and S above, Pb and S below)", "note": "In r²SCAN+rVV10 another form lies lower.", "r²SCAN+rVV10": 334.0, "r²SCAN": 356.0, "PBEsol": 262.0, "LDA": 259.0, "HSE06": 331.0}], "agreement": {"margin": 2.0, "all methods": {"on_each_member's_sign": {"agree": 2, "disagree": 0}, "on_each_pair's_order": {"agree": 1, "disagree": 0}}, "r²SCAN against r²SCAN+rVV10": {"on_each_member's_sign": {"agree": 2, "disagree": 0}, "on_each_pair's_order": {"agree": 1, "disagree": 0}, "mean_difference": 23.0, "mean_absolute_difference_as_percent_of_the_mean_size": 7.4, "mean_absolute_difference_in_changes_between_members_as_percent_of_their_mean_size": 4.5}, "PBEsol against r²SCAN+rVV10": {"on_each_member's_sign": {"agree": 2, "disagree": 0}, "on_each_pair's_order": {"agree": 1, "disagree": 0}, "mean_difference": -79.5, "mean_absolute_difference_as_percent_of_the_mean_size": 25.5, "mean_absolute_difference_in_changes_between_members_as_percent_of_their_mean_size": 34.1}, "LDA against r²SCAN+rVV10": {"on_each_member's_sign": {"agree": 2, "disagree": 0}, "on_each_pair's_order": {"agree": 1, "disagree": 0}, "mean_difference": -83.0, "mean_absolute_difference_as_percent_of_the_mean_size": 26.6, "mean_absolute_difference_in_changes_between_members_as_percent_of_their_mean_size": 36.4}, "HSE06 against r²SCAN+rVV10": {"on_each_member's_sign": {"agree": 2, "disagree": 0}, "on_each_pair's_order": {"agree": 1, "disagree": 0}, "mean_difference": -3.5, "mean_absolute_difference_as_percent_of_the_mean_size": 1.1, "mean_absolute_difference_in_changes_between_members_as_percent_of_their_mean_size": 2.3}}}, {"quantity": "the barrier to uniform reversal with the lattice held, in meV per cell", "methods_and_checks": ["Plane-wave PAW DFT in VASP, for free-standing layers with static nuclei, each in its method's own structure. Any values in HSE06 or the RPA are instead single points on the r²SCAN+rVV10 structures. Each layer's type of structure is assumed, and it may never have been made in that form. The layer has two puckered planes, in a rectangular cell of 4 atoms. Its polar shift is the metals' along x (armchair), against the chalcogens that they face across the layer. The barrier is the top of the path over the polar form, with that form's lattice held. A free lattice could instead turn its polar axis by way of the form with the shift along the diagonal, which lies far lower. Polarisations, energies and gaps weren't checked against measurements. r²SCAN+rVV10's polar displacements are 21% off those measured in bulk crystals."], "members": [{"member": "PbGeSSe (Ge and Se above, Pb and S below)", "r²SCAN+rVV10": 86.11, "r²SCAN": 122.19, "PBEsol": 17.17, "LDA": 13.86, "HSE06": 83.99}, {"member": "PbGeS₂ (Ge and S above, Pb and S below)", "note": "In r²SCAN+rVV10 another form lies lower.", "r²SCAN+rVV10": 208.98, "r²SCAN": 263.37, "PBEsol": 80.91, "LDA": 69.8, "HSE06": 207.79}], "agreement": {"margin": 0.5, "all methods": {"on_each_member's_sign": {"agree": 2, "disagree": 0}, "on_each_pair's_order": {"agree": 1, "disagree": 0}}, "r²SCAN against r²SCAN+rVV10": {"on_each_member's_sign": {"agree": 2, "disagree": 0}, "on_each_pair's_order": {"agree": 1, "disagree": 0}, "mean_difference": 45.2, "mean_absolute_difference_as_percent_of_the_mean_size": 30.7, "mean_absolute_difference_in_changes_between_members_as_percent_of_their_mean_size": 14.9}, "PBEsol against r²SCAN+rVV10": {"on_each_member's_sign": {"agree": 2, "disagree": 0}, "on_each_pair's_order": {"agree": 1, "disagree": 0}, "mean_difference": -98.5, "mean_absolute_difference_as_percent_of_the_mean_size": 66.8, "mean_absolute_difference_in_changes_between_members_as_percent_of_their_mean_size": 48.1}, "LDA against r²SCAN+rVV10": {"on_each_member's_sign": {"agree": 2, "disagree": 0}, "on_each_pair's_order": {"agree": 1, "disagree": 0}, "mean_difference": -106.0, "mean_absolute_difference_as_percent_of_the_mean_size": 71.6, "mean_absolute_difference_in_changes_between_members_as_percent_of_their_mean_size": 54.5}, "HSE06 against r²SCAN+rVV10": {"on_each_member's_sign": {"agree": 2, "disagree": 0}, "on_each_pair's_order": {"agree": 1, "disagree": 0}, "mean_difference": -1.66, "mean_absolute_difference_as_percent_of_the_mean_size": 1.1, "mean_absolute_difference_in_changes_between_members_as_percent_of_their_mean_size": 0.8}}}, {"quantity": "the energy with no polar shift over the polar form's, on that form's lattice, in meV per cell", "methods_and_checks": ["Plane-wave PAW DFT in VASP, for free-standing layers with static nuclei, each in its method's own structure. Any values in HSE06 or the RPA are instead single points on the r²SCAN+rVV10 structures. Each layer's type of structure is assumed, and it may never have been made in that form. The layer has two puckered planes, in a rectangular cell of 4 atoms. Its polar shift is the metals' along x (armchair), against the chalcogens that they face across the layer. The barrier is the top of the path over the polar form, with that form's lattice held. A free lattice could instead turn its polar axis by way of the form with the shift along the diagonal, which lies far lower. Polarisations, energies and gaps weren't checked against measurements. r²SCAN+rVV10's polar displacements are 21% off those measured in bulk crystals."], "members": [{"member": "PbGeSSe (Ge and Se above, Pb and S below)", "r²SCAN+rVV10": 120.42, "r²SCAN": 162.08, "PBEsol": 31.17, "LDA": 25.45, "HSE06": 114.5}, {"member": "PbGeS₂ (Ge and S above, Pb and S below)", "note": "In r²SCAN+rVV10 another form lies lower.", "r²SCAN+rVV10": 281.95, "r²SCAN": 344.02, "PBEsol": 128.53, "LDA": 111.28, "HSE06": 273.18}], "agreement": {"margin": 0.5, "all methods": {"on_each_member's_sign": {"agree": 2, "disagree": 0}, "on_each_pair's_order": {"agree": 1, "disagree": 0}}, "r²SCAN against r²SCAN+rVV10": {"on_each_member's_sign": {"agree": 2, "disagree": 0}, "on_each_pair's_order": {"agree": 1, "disagree": 0}, "mean_difference": 51.9, "mean_absolute_difference_as_percent_of_the_mean_size": 25.8, "mean_absolute_difference_in_changes_between_members_as_percent_of_their_mean_size": 12.6}, "PBEsol against r²SCAN+rVV10": {"on_each_member's_sign": {"agree": 2, "disagree": 0}, "on_each_pair's_order": {"agree": 1, "disagree": 0}, "mean_difference": -121.0, "mean_absolute_difference_as_percent_of_the_mean_size": 60.3, "mean_absolute_difference_in_changes_between_members_as_percent_of_their_mean_size": 39.7}, "LDA against r²SCAN+rVV10": {"on_each_member's_sign": {"agree": 2, "disagree": 0}, "on_each_pair's_order": {"agree": 1, "disagree": 0}, "mean_difference": -133.0, "mean_absolute_difference_as_percent_of_the_mean_size": 66.0, "mean_absolute_difference_in_changes_between_members_as_percent_of_their_mean_size": 46.9}, "HSE06 against r²SCAN+rVV10": {"on_each_member's_sign": {"agree": 2, "disagree": 0}, "on_each_pair's_order": {"agree": 1, "disagree": 0}, "mean_difference": -7.34, "mean_absolute_difference_as_percent_of_the_mean_size": 3.7, "mean_absolute_difference_in_changes_between_members_as_percent_of_their_mean_size": 1.8}}}, {"quantity": "the polar shift along x, in Å", "methods_and_checks": ["Plane-wave PAW DFT in VASP, for free-standing layers with static nuclei, each in its method's own structure. Any values in HSE06 or the RPA are instead single points on the r²SCAN+rVV10 structures. Each layer's type of structure is assumed, and it may never have been made in that form. The layer has two puckered planes, in a rectangular cell of 4 atoms. Its polar shift is the metals' along x (armchair), against the chalcogens that they face across the layer. The barrier is the top of the path over the polar form, with that form's lattice held. A free lattice could instead turn its polar axis by way of the form with the shift along the diagonal, which lies far lower. Polarisations, energies and gaps weren't checked against measurements. r²SCAN+rVV10's polar displacements are 21% off those measured in bulk crystals."], "members": [{"member": "PbGeSSe (Ge and Se above, Pb and S below)", "r²SCAN+rVV10": 0.336, "r²SCAN": 0.383, "PBEsol": 0.211, "LDA": 0.196}, {"member": "PbGeS₂ (Ge and S above, Pb and S below)", "note": "In r²SCAN+rVV10 another form lies lower.", "r²SCAN+rVV10": 0.423, "r²SCAN": 0.47, "PBEsol": 0.31, "LDA": 0.291}], "agreement": {"margin": 0.01, "all methods": {"on_each_member's_sign": {"agree": 2, "disagree": 0}, "on_each_pair's_order": {"agree": 1, "disagree": 0}}, "r²SCAN against r²SCAN+rVV10": {"on_each_member's_sign": {"agree": 2, "disagree": 0}, "on_each_pair's_order": {"agree": 1, "disagree": 0}, "mean_difference": 0.047, "mean_absolute_difference_as_percent_of_the_mean_size": 12.4, "mean_absolute_difference_in_changes_between_members_as_percent_of_their_mean_size": 0.0}, "PBEsol against r²SCAN+rVV10": {"on_each_member's_sign": {"agree": 2, "disagree": 0}, "on_each_pair's_order": {"agree": 1, "disagree": 0}, "mean_difference": -0.119, "mean_absolute_difference_as_percent_of_the_mean_size": 31.4, "mean_absolute_difference_in_changes_between_members_as_percent_of_their_mean_size": 13.8}, "LDA against r²SCAN+rVV10": {"on_each_member's_sign": {"agree": 2, "disagree": 0}, "on_each_pair's_order": {"agree": 1, "disagree": 0}, "mean_difference": -0.136, "mean_absolute_difference_as_percent_of_the_mean_size": 35.8, "mean_absolute_difference_in_changes_between_members_as_percent_of_their_mean_size": 9.2}}}, {"quantity": "the gap, in eV", "methods_and_checks": ["Plane-wave PAW DFT in VASP, for free-standing layers with static nuclei, each in its method's own structure. Any values in HSE06 or the RPA are instead single points on the r²SCAN+rVV10 structures. Each layer's type of structure is assumed, and it may never have been made in that form. The layer has two puckered planes, in a rectangular cell of 4 atoms. Its polar shift is the metals' along x (armchair), against the chalcogens that they face across the layer. The barrier is the top of the path over the polar form, with that form's lattice held. A free lattice could instead turn its polar axis by way of the form with the shift along the diagonal, which lies far lower. Polarisations, energies and gaps weren't checked against measurements. r²SCAN+rVV10's polar displacements are 21% off those measured in bulk crystals."], "members": [{"member": "PbGeSSe (Ge and Se above, Pb and S below)", "r²SCAN+rVV10": 1.345, "r²SCAN": 1.402, "PBEsol": 1.028, "LDA": 0.974, "HSE06": 1.585}, {"member": "PbGeS₂ (Ge and S above, Pb and S below)", "note": "In r²SCAN+rVV10 another form lies lower.", "r²SCAN+rVV10": 1.541, "r²SCAN": 1.595, "PBEsol": 1.244, "LDA": 1.214, "HSE06": 1.837}], "agreement": {"margin": 0.02, "all methods": {"on_each_member's_sign": {"agree": 2, "disagree": 0}, "on_each_pair's_order": {"agree": 1, "disagree": 0}}, "r²SCAN against r²SCAN+rVV10": {"on_each_member's_sign": {"agree": 2, "disagree": 0}, "on_each_pair's_order": {"agree": 1, "disagree": 0}, "mean_difference": 0.0555, "mean_absolute_difference_as_percent_of_the_mean_size": 3.8, "mean_absolute_difference_in_changes_between_members_as_percent_of_their_mean_size": 1.5}, "PBEsol against r²SCAN+rVV10": {"on_each_member's_sign": {"agree": 2, "disagree": 0}, "on_each_pair's_order": {"agree": 1, "disagree": 0}, "mean_difference": -0.307, "mean_absolute_difference_as_percent_of_the_mean_size": 21.3, "mean_absolute_difference_in_changes_between_members_as_percent_of_their_mean_size": 10.2}, "LDA against r²SCAN+rVV10": {"on_each_member's_sign": {"agree": 2, "disagree": 0}, "on_each_pair's_order": {"agree": 1, "disagree": 0}, "mean_difference": -0.349, "mean_absolute_difference_as_percent_of_the_mean_size": 24.2, "mean_absolute_difference_in_changes_between_members_as_percent_of_their_mean_size": 22.4}, "HSE06 against r²SCAN+rVV10": {"on_each_member's_sign": {"agree": 2, "disagree": 0}, "on_each_pair's_order": {"agree": 1, "disagree": 0}, "mean_difference": 0.268, "mean_absolute_difference_as_percent_of_the_mean_size": 18.6, "mean_absolute_difference_in_changes_between_members_as_percent_of_their_mean_size": 28.6}}}]}